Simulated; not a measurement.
{"film": "amorphous Ga–Zn oxide (Ga:Zn = 5:1)", "defect": "one added H", "series": "Added H atoms in amorphous Ga–Zn oxide (Ga:Zn = 5:1), from site to site", "method": "Plane-wave PAW DFT in our DFT code, at the one k-point (¼, ¼, ¼) and at the film's own fixed lattice. r²SCAN found the structures, with the middle of a smooth cutoff at 330 eV in the searches and then at 540 eV. HSE06, DD-PBE0 and HISS are single points at those structures, at 510 eV. DD-PBE0 has 1/ε∞ = 0.309 of exact exchange, by the film's calculated ε∞, and HISS is a double range-separated hybrid. An even number of electrons was relaxed without spin, and then tested for a lower magnetic state in r²SCAN, but in the hybrids only at saddles with a narrow gap. \"HSE06, relaxed\" is no single point, but has each structure converged again in HSE06. At each charge DFT relaxed starting structures about the site, and for a full shell that stayed there a learned potential proposed more. The lowest form at the site was taken, which needn't be the lowest in the cell. Where hops were searched, it then settled, step by step, into any lower minimum that it reaches with its electrons kept, either over less than 0.2 eV or, if that minimum is no hop away, by a way no higher than its lowest hop. Values are for the settled form unless they say otherwise. H was searched throughout one sphere, of radius 3.5 Å about an O, so its forms lie at different places. At +1 it's a hydroxyl. At −1 it was searched as H⁻ on metal, and separately as a hydroxyl beside two electrons that metals trap within 4.2 Å of the H, and a level takes the lower of those in each method unless it says otherwise. That second search mostly began by drawing two metals together as the O between them made way. It had no learned potential, hops or settling, so how fast its form arises is unknown, and charge 0 wasn't started from it. A hop moves an O or H by over 1.5 Å to another site, or changes what an H is bonded to. It keeps any trapped electrons at every minimum and saddle on its way, and in r²SCAN has a barrier back of at least 0.15 eV. Its barrier is r²SCAN's highest saddle over the start, with no zero-point energy or correction for images. Where it has several, those within 0.1 eV of that one were tested too, and some lower ones, as where its prefactor is large. Its rate adds the waiting time over any of them that lengthens the wait by a quarter or more in some method. An untested one may still be the slowest. A rate is along that one way, and counts no time in any minimum but the start. A hop's end may fall further. A single hop may be undone, so these aren't the activation energies of diffusion. Climbing-image nudged elastic bands (NEBs) ran towards the likeliest neighbouring minima. A saddle was sought at each hump, and any that converged was relaxed down both sides, until saddles, or NEBs with no hump, joined the two ends, or a few rounds had run. The lowest hops found are given, with each sort of end in turn. Rates are from harmonic transition-state theory with quantum modes and no thermal expansion, times Skodje and Truhlar's tunnelling factor for a parabolic barrier. A prefactor is one saddle's rate divided by exp(−barrier/kT), so it includes the zero-point energy, which the barrier leaves out. Every method's rate has r²SCAN's prefactor, in which any other mode within 15 cm⁻¹ of zero counts as 15. The modes are the whole cell's, at the lower cutoff. Structures and charges are r²SCAN's. In, Ga and Zn count as bonded to O within 2.65, 2.35 and 2.5 Å, and to H within 2.45, 2.2 and 2.25. A bond to O is broken or made if it passes that by 0.15 Å on both sides. Coordinates are in Å from the O, the vacant site, the H or the middle of two H.", "film's_making": "The film is modelled by 8 cubic, periodic and stoichiometric cells of 174 atoms, with no surface and no hydrogen of their own. A learned potential cooled each from a melt, at 10 K/ps from 1,900 to 700 K, at no pressure. r²SCAN relaxed the cells to zero pressure, though a cube keeps a shear stress of about 1 GPa, and aged them: it put a vacancy (neutral, and +2) or a proton at each O, or a hydride beside each metal atom, relaxed, undid that and relaxed again, and kept any form that was over 0.04 eV lower with no O–O or metal–metal bond. A wider search can still find lower ones. A sputtered or ALD film isn't made so, and its structure may differ.", "known_errors": "At 34 sites r²SCAN's search was repeated with twice the effort and another seed. Of their 50 lowest barriers, 37 stayed within 0.05 eV. The rest moved by a median of 24%, and three several-fold, mostly as the defect began in another form. At the full cutoff and with opposite finite differences, 12 hops' r²SCAN prefactors moved by 0.08 of a decade (root mean square; 20%), but the harmonic approximation itself wasn't tested. Converged again in cells eight times as large, in r²SCAN at the lower cutoff, 61 barriers moved by 0.10 eV (root mean square; 12% of their mean), and most where the defect rearranges the film widely. Nine more had saddles whose filled level lay over r²SCAN's conduction edge or within 0.3 eV of it, and at least four of those ionised. Even with their electrons kept at the defect, the nine fell by 25% on average (17% in HSE06 at those structures), and two by over 75%. At the same structures, 31 r²SCAN barriers differed in VASP by 0.05 eV (root mean square; 6%). Against the RPA at the same structures, 36 barriers of defects with H were on average 12% lower in r²SCAN, and 7 to 8% in HSE06 and DD-PBE0, while HISS's scattered by 12%. For 24 of bare vacancies, the root mean square difference was 5% in HSE06 and DD-PBE0, 10% in r²SCAN and 14% in HISS. ", "lab_check": "We found no measurement of single hops in a film, or of H⁻'s, so only H⁺'s long-range diffusion was tested. For H⁺ in crystalline In₂O₃, HSE06's diffusivity at 450 °C was 6 times the measured one, within our bar of 30 times, but its activation energy was 44% (0.21 eV) too high, which misses our bar of 25%. In amorphous InGaZnO₄, HSE06's diffusivity (a geometric mean of eight cells) was off from four measured ones by a factor of 12 (from the logarithms' root mean square), within the bar of 30, being about 12 times too low at 100 °C and 19 times too high at 400. Its activation energy was 54% (0.44 eV) over the slope through those four, which misses the bar of 25%, and the other methods' were 46 to 68% over. The search was widened after the first comparison, in which HSE06 had a factor of 14 and 61%. The four are from one study, by way of a later paper's figure, of films rich in H whose ratio we took to be 1:1:1, and don't lie on one line: deuterium's slope up to 200 °C is 0.89 eV, and H's from 300 °C is 1.29. In crystalline ZnO, where we set no bar as measured slopes disagree, HSE06's diffusivity at 300 °C was about 85 times two measured ones, which traps may lower. Models of films' anneals and transistors' drift that were built on like calculations have missed their tests against measurements.", "cell": {"atoms": "Ga60 Zn12 O102", "side_Å": 12.78, "film's_density_g/cm³": 5.2}, "site": "cell 6, site 129, an O that was chosen at random, apart from its cell's others", "charges": [{"charge": "+1", "start": {"hydrogen_is": "a hydroxyl", "hydrogen": [{"nearest_O_Å": 0.993, "next_O_Å": 1.68, "between_those_O_Å": 2.63, "nearest_O's_metals": "Ga at 1.92 Å (4 O), Ga at 1.95 Å (5 O)", "Bader_charge_e": 0.63}]}, "search": "39 relaxations at neighbouring places, 71 NEBs and 85 saddles", "hops": [{"hop": "the proton moves to another O", "saddles_on_the_way": 3, "at_the_highest": "a rearrangement on the way", "H_moves_Å": [0.5], "film's_change": {"furthest_move": "Ga by 1.12 Å", "move_over_0.5_Å": "2 Ga, 1 Zn and 2 O", "bonds_broken": "3 Ga–O and 1 Zn–O", "bonds_made": "3 Ga–O and 2 Zn–O"}, "saddle": {"its_unstable_mode_moves_most": "Ga", "hydrogen": [{"nearest_O_Å": 0.994, "next_O_Å": 1.73, "between_those_O_Å": 2.69, "nearest_O's_metals": "Ga at 1.94 Å (5 O), Ga at 1.94 Å (4 O)", "Bader_charge_e": 0.63}], "moving_O's_metals": "Ga at 1.82 Å (4 O), Ga at 1.82 Å (4 O)", "atoms_within_3.5_Å_of_the_moving_O_xyz": "O 0.00 0.00 0.00; Ga 0.75 -1.41 0.86; Ga -1.05 0.97 1.13; Ga 1.26 0.95 -1.76; O 0.60 -0.60 -2.49; O 0.12 2.43 -1.48; O 2.51 -1.41 0.41; Zn -1.37 -0.99 -2.37; O -0.01 2.06 2.14; O -2.23 1.96 0.16; O -0.14 -2.99 0.44; O -1.91 -0.10 2.42; O 0.58 -1.45 2.75; Ga -1.76 2.12 -1.61; O 2.86 1.12 -0.92", "imaginary_wavenumber_cm⁻¹": 82}, "end": {"hydrogen_is": "a hydroxyl", "hydrogen": [{"nearest_O_Å": 1.006, "next_O_Å": 1.66, "between_those_O_Å": 2.62, "nearest_O's_metals": "Ga at 1.85 Å (4 O), Ga at 1.93 Å (4 O)", "Bader_charge_e": 0.64}]}, "end_over_the_start_eV": {"r²SCAN": 0.36, "HSE06": 0.34, "DD-PBE0": 0.28, "HISS": 0.17, "HSE06, relaxed": 0.34}, "barrier_eV": {"r²SCAN": 0.54, "HSE06": 0.52, "DD-PBE0": 0.47, "HISS": 0.4, "HSE06, relaxed": 0.52}, "barrier's_range_across_methods": {"eV": 0.14, "percent_of_their_mean": 28}, "zero-point_change_eV": 0.04, "other_saddles_that_slow_it": [{"over_r²SCAN's_highest_eV": {"r²SCAN": -0.08, "HSE06": -0.03, "DD-PBE0": 0.04, "HISS": 0.16}, "imaginary_wavenumber_cm⁻¹": 125, "zero-point_change_eV": -0.02, "prefactor_THz": {"100 °C": 13.0, "250 °C": 12.0, "400 °C": 12.0}}], "rates": {"100 °C": {"prefactor_THz": 0.96, "log10_of_the_rate_per_second": {"r²SCAN": 4.7, "HSE06": 4.9, "DD-PBE0": 5.5, "HISS": 5.6, "HSE06, relaxed": 4.9}, "range_in_decades": 0.8, "H's_rate_over_D's": 1.0}, "250 °C": {"prefactor_THz": 1.3, "log10_of_the_rate_per_second": {"r²SCAN": 6.9, "HSE06": 7.1, "DD-PBE0": 7.5, "HISS": 7.6, "HSE06, relaxed": 7.0}, "range_in_decades": 0.7, "H's_rate_over_D's": 1.0}, "400 °C": {"prefactor_THz": 1.4, "log10_of_the_rate_per_second": {"r²SCAN": 8.1, "HSE06": 8.2, "DD-PBE0": 8.5, "HISS": 8.7, "HSE06, relaxed": 8.2}, "range_in_decades": 0.6, "H's_rate_over_D's": 1.0}}, "notes": ["Its rates, and H's over D's (in r²SCAN), count the other saddle given too, while the barrier and the prefactor beside them are those of r²SCAN's highest alone. A height over it is from single points at both saddles, as the search left them, with spin tested only at a narrow gap. Relaxed HSE06 takes HSE06's."]}, {"hop": "the proton moves to another O", "saddles_on_the_way": 4, "H_moves_Å": [3.33], "film's_change": {"furthest_move": "Ga by 1.13 Å", "move_over_0.5_Å": "2 Ga and 1 Zn", "bonds_broken": "3 Ga–O and 2 Zn–O", "bonds_made": "3 Ga–O and 2 Zn–O"}, "saddle": {"its_unstable_mode_moves_most": "H", "hydrogen": [{"nearest_O_Å": 1.2, "next_O_Å": 1.25, "between_those_O_Å": 2.33, "nearest_O's_metals": "Ga at 1.89 Å (4 O), Ga at 1.97 Å (5 O), Ga at 2.14 Å (4 O)", "Bader_charge_e": 0.61}], "atoms_within_3.5_Å_of_the_moving_H_xyz": "H 0.00 0.00 0.00; O 0.21 0.41 -1.11; O 0.52 -0.30 1.09; Ga 1.84 0.72 0.25; O -0.94 -2.03 -0.76; Ga -0.25 -1.10 -2.15; Ga -0.95 0.17 2.25; O -2.23 0.69 0.89; Ga -0.07 -2.55 0.87; Ga -0.35 2.01 -2.10; O -1.34 -1.73 2.11; O -0.71 2.13 2.29; O -0.75 3.11 -0.44; O 1.92 2.47 0.86; O 1.71 -2.88 -0.46; Ga -2.05 2.57 0.91; O 3.40 0.23 -0.44", "imaginary_wavenumber_cm⁻¹": 927}, "end": {"hydrogen_is": "a hydroxyl", "hydrogen": [{"nearest_O_Å": 0.999, "next_O_Å": 1.73, "between_those_O_Å": 2.7, "nearest_O's_metals": "Ga at 1.98 Å (5 O), Ga at 1.99 Å (5 O), Ga at 2.12 Å (4 O)", "Bader_charge_e": 0.63}]}, "end_over_the_start_eV": {"r²SCAN": 0.75, "HSE06": 0.7, "DD-PBE0": 0.65, "HISS": 0.55, "HSE06, relaxed": 0.69}, "barrier_eV": {"r²SCAN": 1.22, "HSE06": 1.18, "DD-PBE0": 1.14, "HISS": 1.08, "HSE06, relaxed": 1.17}, "barrier's_range_across_methods": {"eV": 0.14, "percent_of_their_mean": 12}, "zero-point_change_eV": -0.05, "rates": {"100 °C": {"prefactor_THz": 170.0, "log10_of_the_rate_per_second": {"r²SCAN": -2.2, "HSE06": -1.6, "DD-PBE0": -1.1, "HISS": -0.4, "HSE06, relaxed": -1.6}, "range_in_decades": 1.9, "H's_rate_over_D's": 4.2}, "250 °C": {"prefactor_THz": 81.0, "log10_of_the_rate_per_second": {"r²SCAN": 2.2, "HSE06": 2.6, "DD-PBE0": 3.0, "HISS": 3.5, "HSE06, relaxed": 2.6}, "range_in_decades": 1.3, "H's_rate_over_D's": 2.7}, "400 °C": {"prefactor_THz": 56.0, "log10_of_the_rate_per_second": {"r²SCAN": 4.6, "HSE06": 4.9, "DD-PBE0": 5.2, "HISS": 5.7, "HSE06, relaxed": 5.0}, "range_in_decades": 1.0, "H's_rate_over_D's": 2.2}}}, {"hop": "the proton moves to another O", "saddles_on_the_way": 5, "at_the_highest": "H turns on its O", "H_moves_Å": [4.14], "film's_change": {"furthest_move": "Ga by 1.12 Å", "move_over_0.5_Å": "2 Ga and 1 Zn", "bonds_broken": "3 Ga–O and 2 Zn–O", "bonds_made": "3 Ga–O and 2 Zn–O"}, "saddle": {"its_unstable_mode_moves_most": "H", "hydrogen": [{"nearest_O_Å": 0.965, "next_O_Å": 2.17, "between_those_O_Å": 2.77, "nearest_O's_metals": "Ga at 1.83 Å (4 O), Zn at 2.04 Å (5 O)", "Bader_charge_e": 0.57}], "atoms_within_3.5_Å_of_the_moving_H_xyz": "H 0.00 0.00 0.00; O -0.71 0.13 0.64; O 1.84 -0.95 0.64; Zn -0.02 -1.54 1.58; O -0.52 -1.37 -1.72; Ga 0.01 0.32 -2.32; Ga -0.51 1.67 1.60; O 0.05 2.10 -1.63; O 1.37 1.89 1.66; Ga 2.68 0.66 0.93; O 1.63 -0.41 -2.73; O -2.01 -2.04 1.47; Ga -2.32 -1.75 -1.67; O 0.82 -0.84 3.22; O 0.30 -3.34 0.83; O -1.89 2.72 1.02", "imaginary_wavenumber_cm⁻¹": 156}, "end": {"hydrogen_is": "a hydroxyl", "hydrogen": [{"nearest_O_Å": 0.975, "next_O_Å": 2.07, "between_those_O_Å": 3.0, "nearest_O's_metals": "Ga at 1.89 Å (4 O), Zn at 2.13 Å (5 O), Ga at 2.25 Å (5 O)", "Bader_charge_e": 0.58}]}, "end_over_the_start_eV": {"r²SCAN": 0.97, "HSE06": 0.93, "DD-PBE0": 0.87, "HISS": 0.74, "HSE06, relaxed": 0.92}, "barrier_eV": {"r²SCAN": 1.32, "HSE06": 1.24, "DD-PBE0": 1.15, "HISS": 0.98, "HSE06, relaxed": 1.23}, "barrier's_range_across_methods": {"eV": 0.34, "percent_of_their_mean": 28}, "zero-point_change_eV": 0.09, "rates": {"100 °C": {"prefactor_THz": 0.98, "log10_of_the_rate_per_second": {"r²SCAN": -5.8, "HSE06": -4.7, "DD-PBE0": -3.5, "HISS": -1.3, "HSE06, relaxed": -4.7}, "range_in_decades": 4.6, "H's_rate_over_D's": 1.1}, "250 °C": {"prefactor_THz": 1.9, "log10_of_the_rate_per_second": {"r²SCAN": -0.4, "HSE06": 0.3, "DD-PBE0": 1.2, "HISS": 2.8, "HSE06, relaxed": 0.4}, "range_in_decades": 3.3, "H's_rate_over_D's": 1.0}, "400 °C": {"prefactor_THz": 2.6, "log10_of_the_rate_per_second": {"r²SCAN": 2.5, "HSE06": 3.1, "DD-PBE0": 3.8, "HISS": 5.1, "HSE06, relaxed": 3.2}, "range_in_decades": 2.5, "H's_rate_over_D's": 1.0}}}]}, {"charge": "−1", "start": {"hydrogen_is": "H on metal", "hydrogen": [{"nearest_O_Å": 2.355, "its_metals": "Zn at 1.61 Å (3 O), Ga at 1.75 Å (4 O)", "Bader_charge_e": -0.44}]}, "search": "22 relaxations at neighbouring places, 21 NEBs and 26 saddles", "ionising": "It can give electrons to the conduction band, as it becomes a hydroxyl. In r²SCAN the lowest such way found has its top 1.62 eV over the start. That is only an upper bound, and has no rate, since the band lies well over its true edge at this k-point.", "hops": [{"hop": "H moves among the metals", "saddles_on_the_way": 3, "H_moves_Å": [1.75], "film's_change": {"furthest_move": "O by 1.11 Å", "move_over_0.5_Å": "2 O", "bonds_broken": "1 Ga–O", "bonds_made": "1 Ga–O and 1 Zn–O"}, "saddle": {"its_unstable_mode_moves_most": "H", "hydrogen": [{"nearest_O_Å": 2.322, "its_metals": "Ga at 1.81 Å (4 O), Ga at 2.04 Å (4 O)", "Bader_charge_e": -0.51}], "atoms_within_3.5_Å_of_the_moving_H_xyz": "H 0.00 0.00 0.00; Ga -0.25 -1.04 -1.47; Ga -0.01 -1.60 1.27; O -1.14 -2.01 -0.15; Zn 1.33 1.48 -1.42; O 1.46 -0.45 -1.98; O 0.76 2.47 0.18; O 1.86 -1.42 1.39; O -1.46 0.03 -2.48; O -1.19 -0.96 2.54; Ga -0.95 2.74 0.78; Ga -2.72 -0.28 1.60; O -1.93 1.66 1.92; Ga -2.70 1.09 -1.50; O -3.28 0.06 -0.16; O -2.17 2.65 -0.69", "imaginary_wavenumber_cm⁻¹": 146}, "end": {"hydrogen_is": "H on metal", "hydrogen": [{"nearest_O_Å": 2.448, "its_metals": "Ga at 1.60 Å (4 O)", "Bader_charge_e": -0.45}]}, "end_over_the_start_eV": {"r²SCAN": 0.14, "HSE06": 0.13, "DD-PBE0": 0.14, "HISS": 0.15, "HSE06, relaxed": 0.12}, "barrier_eV": {"r²SCAN": 0.31, "HSE06": 0.28, "DD-PBE0": 0.3, "HISS": 0.38, "HSE06, relaxed": 0.28}, "barrier's_range_across_methods": {"eV": 0.1, "percent_of_their_mean": 32}, "zero-point_change_eV": -0.06, "rates": {"100 °C": {"prefactor_THz": 11.0, "log10_of_the_rate_per_second": {"r²SCAN": 8.8, "HSE06": 9.2, "DD-PBE0": 9.0, "HISS": 8.0, "HSE06, relaxed": 9.3}, "range_in_decades": 1.3, "H's_rate_over_D's": 1.5}, "250 °C": {"prefactor_THz": 7.3, "log10_of_the_rate_per_second": {"r²SCAN": 9.9, "HSE06": 10.1, "DD-PBE0": 10.0, "HISS": 9.3, "HSE06, relaxed": 10.2}, "range_in_decades": 1.0, "H's_rate_over_D's": 1.3}, "400 °C": {"prefactor_THz": 5.9, "log10_of_the_rate_per_second": {"r²SCAN": 10.4, "HSE06": 10.6, "DD-PBE0": 10.5, "HISS": 10.0, "HSE06, relaxed": 10.7}, "range_in_decades": 0.7, "H's_rate_over_D's": 1.2}}}, {"hop": "from H on metal to a hydroxyl", "saddles_on_the_way": 1, "H_moves_Å": [1.86], "film's_change": {"furthest_move": "Ga by 0.60 Å", "move_over_0.5_Å": "1 Ga", "bonds_broken": "1 Ga–O"}, "saddle": {"its_unstable_mode_moves_most": "H", "hydrogen": [{"nearest_O_Å": 1.396, "next_O_Å": 2.65, "between_those_O_Å": 3.67, "nearest_O's_metals": "Ga at 1.83 Å (4 O), Zn at 2.00 Å (5 O), Zn at 2.49 Å (4 O)", "its_metals": "Zn at 1.71 Å (4 O), Ga at 1.96 Å (3 O)", "Bader_charge_e": 0.0}], "atoms_within_3.5_Å_of_the_moving_H_xyz": "H 0.00 0.00 0.00; O 0.07 1.17 0.75; Zn 0.84 0.32 -1.45; Ga -0.67 -1.52 -1.04; Ga -1.68 1.56 1.14; O -1.55 -2.10 0.45; Zn 1.90 1.89 1.10; O 2.52 1.11 -1.17; O 0.75 -2.06 -2.20; O -0.04 1.17 -2.91; O -2.15 -1.04 -2.15; O -2.86 1.43 -0.34; O 1.19 -2.67 1.77; O -2.58 0.41 2.24; O 2.39 0.49 2.46; Ga -0.66 -2.88 1.81", "imaginary_wavenumber_cm⁻¹": 1198}, "end": {"hydrogen_is": "a hydroxyl", "hydrogen": [{"nearest_O_Å": 0.973, "next_O_Å": 2.69, "between_those_O_Å": 2.89, "nearest_O's_metals": "Ga at 1.90 Å (4 O), Zn at 2.18 Å (6 O), Zn at 2.43 Å (3 O)", "Bader_charge_e": 0.57}], "trapped_electrons": {"of_the_highest_filled_level": "Zn with 3 O has 21% (and gains 0.55 e), Ga with 3 O has 19% (and gains 0.61 e)", "closest_of_those_metals": "Zn–Ga at 2.33 Å, against 3.06 in the perfect film"}}, "end_over_the_start_eV": {"r²SCAN": 0.61, "HSE06": 0.59, "DD-PBE0": 0.63, "HISS": 0.72, "HSE06, relaxed": 0.59}, "barrier_eV": {"r²SCAN": 1.25, "HSE06": 1.3, "DD-PBE0": 1.36, "HISS": 1.46, "HSE06, relaxed": 1.3}, "barrier's_range_across_methods": {"eV": 0.21, "percent_of_their_mean": 16}, "zero-point_change_eV": -0.09, "rates": {"100 °C": {"prefactor_THz": 2100.0, "log10_of_the_rate_per_second": {"r²SCAN": -1.6, "HSE06": -2.2, "DD-PBE0": -3.1, "HISS": -4.4, "HSE06, relaxed": -2.2}, "range_in_decades": 2.8, "H's_rate_over_D's": 3.7}, "250 °C": {"prefactor_THz": 740.0, "log10_of_the_rate_per_second": {"r²SCAN": 2.8, "HSE06": 2.4, "DD-PBE0": 1.8, "HISS": 0.8, "HSE06, relaxed": 2.4}, "range_in_decades": 2.0, "H's_rate_over_D's": 2.2}, "400 °C": {"prefactor_THz": 500.0, "log10_of_the_rate_per_second": {"r²SCAN": 5.3, "HSE06": 5.0, "DD-PBE0": 4.5, "HISS": 3.8, "HSE06, relaxed": 5.0}, "range_in_decades": 1.6, "H's_rate_over_D's": 1.8}}}]}], "note_on_the_runs": "A run of rough relaxations has up to four, with the time of all and the steps of the longest.", "run_times": ["rough r²SCAN relaxations of a search, in our DFT code, 17 runs (175 atoms): 425 to 2,269 s each on 4 vCPUs (AMD EPYC, Intel Xeon).", "rough r²SCAN bands, with their saddles and descents, in our DFT code, 36 runs (175 atoms): 410 to 7,742 s each on 4 vCPUs (AMD EPYC, Intel Xeon).", "rough r²SCAN bands, with their saddles and descents, in our DFT code, 53 runs (175 atoms): 201 to 2,262 s each on 8 vCPUs (AMD EPYC, Intel Xeon).", "r²SCAN saddle search and single point, in our DFT code, 6 runs (175 atoms): 171 to 465 s each on 8 vCPUs (AMD EPYC, Intel Xeon).", "single points in HSE06, DD-PBE0, HISS, with the search for lower states, in our DFT code, 10 runs (175 atoms): 38 to 56 s each on one H100.", "HSE06 saddle search and single point, in our DFT code, 5 runs (175 atoms): 26 to 35 s each on one H100.", "r²SCAN relaxation and single point, in our DFT code, 5 runs (175 atoms): 185 to 568 s each on 8 vCPUs (AMD EPYC, Intel Xeon).", "HSE06 relaxation and single point, in our DFT code, 5 runs (175 atoms): 20 to 27 s each on one H100.", "the whole cell's rough r²SCAN force constants, by finite differences, in our DFT code, 12 runs (175 atoms): 178 to 228 s each on one H100.", "rough r²SCAN bands, with their saddles and descents, in our DFT code, 3 runs (175 atoms): 41 to 53 s each on one H100.", "single points in r²SCAN, HSE06, DD-PBE0, HISS, with the search for lower states, in our DFT code, 8 runs (175 atoms): 39 to 66 s each on one H100."]}